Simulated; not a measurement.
{"formula": "C3H7N2O4PS", "space_group": "P2_1/c", "property": "effective masses", "method": {"name": "r²SCAN+rVV10 without spin–orbit coupling or phonons, as the bare bands' conductivity masses, averaged over each edge's carriers at 300 K", "program": "The DFT code and BoltzTraP2 26.3.1"}, "notes": ["A carrier's mass is the harmonic mean over directions.", "The distance to the next band is the least at one k-point, among the states within 0.1 eV of the edge.", "A density-of-states mass gives the effective density of states at 300 K, and can lie under the conductivity mass where a band isn't parabolic.", "Values are capped at 50 mₑ. A heavier mass is only rough, and the interpolation's noise can make it far too light.", "Coordinates of k are in the reciprocal axes of the conventional cell.", "The remaining notes are on the crystal's structure and ground state.", "In a crystal of molecules, the gap in r²SCAN+rVV10 was typically 35 to 45% narrower than by G₀W₀ in our tests."], "values": {"electron_mass_mₑ": 5.2, "electron_masses_by_direction_mₑ": {"along b": 2.3, "along c": 7.2, "normal to the bc plane": "over 50"}, "electron_density_of_states_mass_mₑ": 7.8, "effective_density_of_conduction_states_at_300_K_per_cm3": 5.5e+20, "conduction_bottom_at": "near k = (0.33, 0, −0.25)", "distance_to_the_next_conduction_band_eV": 0.0, "hole_mass_mₑ": 24, "hole_masses_by_direction_mₑ": {"along c": 10, "along b": 39, "normal to the bc plane": "over 50"}, "hole_density_of_states_mass_mₑ": 20, "effective_density_of_valence_states_at_300_K_per_cm3": 2.2e+21, "valence_top_at": "near k = (0.33, 0, −0.25)", "distance_to_the_next_valence_band_eV": 0.0}, "structure": {"cell": {"a": 9.572, "b": 9.753, "c": 8.143, "beta": 92.87}, "sites": [["C", "4e", 0.1389, 0.2651, 0.0007], ["C", "4e", 0.1816, 0.1068, 0.4686], ["C", "4e", 0.3308, 0.2138, 0.8561], ["H", "4e", 0.0504, 0.2351, 0.0696], ["H", "4e", 0.138, 0.0107, 0.5062], ["H", "4e", 0.1486, 0.67, 0.6589], ["H", "4e", 0.206, 0.0606, 0.9533], ["H", "4e", 0.3424, 0.6673, 0.0538], ["H", "4e", 0.3986, 0.0335, 0.7689], ["H", "4e", 0.4969, 0.1765, 0.7161], ["P", "4e", 0.2478, 0.7981, 0.8531], ["O", "4e", 0.1259, 0.7107, 0.7683], ["O", "4e", 0.1859, 0.6134, 0.483], ["O", "4e", 0.3562, 0.6927, 0.9333], ["O", "4e", 0.326, 0.6248, 0.2249], ["N", "4e", 0.2225, 0.1652, 0.9367], ["N", "4e", 0.4243, 0.1351, 0.7881], ["S", "4e", 0.3314, 0.1091, 0.3564]], "relaxed_in": "r²SCAN+rVV10", "starting_structure": "a measured one from the Crystallography Open Database"}, "ground_state": {"method": "r²SCAN+rVV10", "program": "dft", "energy_above_hull_meV_per_atom": 124, "magnetic_order": "none"}, "notes_on_the_results": {"notes": ["Electrons, whose edge lies at a point near k = (0.33, 0, −0.25): 2.32 mₑ along b, 7.17 along c and 180 normal to the bc plane, with a harmonic mean of 5.21. Their density-of-states mass, with all bands and valleys, is 7.85 mₑ. At the edge's own wavevector, the next band lies 0.28 eV higher. Among the states within 0.1 eV of the edge, that vertical distance falls to zero.", "Holes, whose edge lies at a point near k = (0.33, 0, −0.25): 10.3 mₑ along c, 39.3 along b and 360 normal to the bc plane, with a harmonic mean of 24.0. Their density-of-states mass, with all bands and valleys, is 19.8 mₑ. At the edge's own wavevector, the next band lies 0.05 eV lower. Among the states within 0.1 eV of the edge, that vertical distance falls to zero.", "The interpolation failed our checks on a uniform k-mesh of 72 points, so these masses are from one of 180, with any finer points near the band edges."], "on_the_method": {"known_error": "We have no test on crystals of molecules or on bands as narrow as its electrons' and holes', whose masses depend strongly on the functional, and whose real carriers often hop as small polarons."}}, "run_times": {"this_property": ["r²SCAN+rVV10 single point with band energies, 14 runs (72 atoms, 16 k-points): from 14 s (bands at 2 k-points) to 4.1 min (bands at 756 k-points) on 16 vCPUs (Intel Xeon), summing to 26 min.", "BoltzTraP2, band interpolation and Boltzmann transport (72 atoms, 8 bands, 468 irreducible k-points): 9 s on 4 vCPUs (Intel Xeon).", "BoltzTraP2, band interpolation and Boltzmann transport (72 atoms, 8 bands, 1,933 irreducible k-points): 39 s on 32 vCPUs (AMD EPYC).", "Together these used 7.2 vCPU-hours."]}}